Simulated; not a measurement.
{"material": "P6₃/mmc Ti₃SiC₂(10-12) on Fm-3m Al(100)", "family": "joints between two conductors", "design": {"substrate": "Al", "film": "Ti3SiC2", "fit": 1}, "method": "One abrupt interface between two stoichiometric slabs in vacuum, at 0 K, with the film strained to the substrate. Indices are on the axes of each space group's standard setting. Each crystal was relaxed beforehand in r²SCAN+rVV10 in VASP. The learned potential PET-MAD ranked its faces and endings, and with D3 chose the arrangement, and but for magnetic metals and some other magnets set the film's thinning and inner displacements and each slab's far face, which DFT holds as they are. r²SCAN+rVV10 in our DFT code (PAW, 480 eV, dipole correction) relaxed up to 6 Å on each side of the interface, and the same atoms of each slab alone, for up to three pairs of endings. The values are those of the pair with the highest work of separation less the cost of its two cuts, which is the potential's less what the bare slabs gain in DFT.", "check_against_measurements": {"summary": "The works were compared with published values for 30 pairs. The 6 pairs of solid elements, whose values rest on estimated surface energies, were 0.27 J/m² off (root mean square), but the 24 of a metal on a carbide, nitride or boride, mostly measured as liquid drops and then raised by 28% (the median by which the solid metals' calculated surface energies exceed their liquids' measured surface tensions), were 1.3 J/m² too high on average, and their differences hardly beat predicting none (1.15 against 1.26 J/m²). The work functions of 41 faces, nearly all of elements, were 0.31 eV off, and 0.11 eV too low on average. Works between other compounds, and the distance, are unchecked. About a fifth of the library was added after this comparison: most of its magnets, ordered alloys and semimetals, every crystal of over 24 atoms, and those with Pr, Nd or a noble gas.", "properties": {"work of separation": {"bar": "missed, with an error in a change of 1.18 J/m², against a bar of 0.45 and 1.44 for predicting no change", "least_change_taken_as_resolved": "1.45 J/m²"}, "contact potential": {"bar": "missed, with an error in a change of 0.41 eV, against a bar of 0.30 and 0.82 for predicting no change", "least_change_taken_as_resolved": "0.45 eV"}}}, "warnings": ["Nothing tests how far the two crystals would react in time, or whether this interface could be grown. Other faces, endings or oxygen contents can give very different values."], "caution": "Some of these results are doubtful; see the notes after them.", "substrate": {"formula": "Al", "space_group": "Fm-3m", "lattice_lengths_A": [3.978, 3.978, 3.978], "face": "(100)", "cells_in_the_ending": 1, "outer_planes_before_relaxing": "Al, Al at 2.0 Å", "bare_work_function_eV": 4.3}, "film": {"formula": "Ti3SiC2", "space_group": "P6_3/mmc", "lattice_lengths_A": [3.066, 3.066, 17.651], "face": "(10-12)", "cells_in_the_ending": 1, "outer_planes_before_relaxing": "SiC, Ti at 0.3 Å, C at 0.8 Å, Ti₃ at 1.3 Å (the cut goes through a plane of TiSi₂C₂, and leaves it partly filled, with SiC)", "on_the_relaxed_bare_face": "each element's outermost atom lies at a depth of 0.0 Å for C, 0.1 Å for Si and 0.2 Å for Ti", "note": "The lattice lengths are the unstrained crystal's, and the bare levels the strained film's.", "bare_work_function_eV": 4.57}, "fit": "2 cells of Ti₃SiC₂(10-12) on 15 of Al(100), with [1-210] along [01-3], in 118.7 Å² and 210 atoms; the film is strained by +2.6% and +2.4% in the plane and −1.3% along its normal", "values": {"work_of_separation_J_per_m2": 2.68, "shortest_distance_across_A": 1.98, "contact_potential_eV": 0.27}, "standard_errors": {}, "definitions": {"work_of_separation_J_per_m2": "The energy to part the interface into two relaxed slabs, with the film still strained.", "shortest_distance_across_A": "The shortest distance between an atom of the substrate and one of the film.", "contact_potential_eV": "The film's work function less the substrate's, on the bare faces that join."}, "search": ["the learned potential PET-MAD, with D3's dispersion, relaxed 32 placings of 2 pairs of endings, and has a work of separation of 3.12 J/m² for this one", "Ti₃SiC₂ ends, before relaxing and in one cell of its face, in SiC, Ti at 0.3 Å, C at 0.8 Å, Ti₃ at 1.3 Å (the cut goes through a plane of TiSi₂C₂, and leaves it partly filled, with SiC)"], "other_endings": [], "bonding": "shortest distance across 1.98 Å (C–Al, the film's atom first); contacts within 1.17 times their covalent radii and 0.7 Å of both atoms' shortest: C–Al 8.4 per nm² at 1.98–2.07 Å, Si–Al 1.7 per nm² at 2.59–2.65 Å, Ti–Al 15.2 per nm² at 2.63–3.12 Å", "structure": {"cell_A": [[2.813, 5.625, 0.0], [-16.876, 8.438, 0.0], [0.0, 0.0, 38.4]], "symbols": "Al Al Al Al Al Al Al Al Al Al Al Al Al Al Al Al Al Al Al Al Al Al Al Al Al Al Al Al Al Al Al Al Al Al Al Al Al Al Al Al Al Al Al Al Al Al Al Al Al Al Al Al Al Al Al Al Al Al Al Al Al Al Al Al Al Al Al Al Al Al Al Al Al Al Al Al Al Al Al Al Al Al Al Al Al Al Al Al Al Al C Si Ti C Ti Ti Ti Ti C Ti C Si Si C Ti C Ti Ti Ti Ti C Ti C Si Si C Ti C Ti Ti Ti Ti C Ti C Si Si C Ti C Ti Ti Ti Ti C Ti C Si Si C Ti C Ti Ti Ti Ti C Ti Si C C Si Ti C Ti Ti Ti Ti C Ti C Si Si C Ti C Ti Ti Ti Ti C Ti C Si Si C Ti C Ti Ti Ti Ti C Ti C Si Si C Ti C Ti Ti Ti Ti C Ti C Si Si C Ti C Ti Ti Ti Ti C Ti Si C", "substrate_atoms": 90, "positions_from_the_learned_potential_A": [[-12.66, 9.84, 7.44], [-14.07, 8.44, 9.47], [-12.66, 9.84, 11.49], [-13.99, 8.34, 13.39], [-12.48, 9.76, 15.52], [-12.94, 8.41, 17.83], [-12.66, 12.65, 7.44], [-14.07, 11.25, 9.47], [-12.66, 12.66, 11.49], [-14.07, 11.2, 13.46], [-12.77, 12.44, 15.45], [-14.16, 10.88, 17.57], [-9.85, 7.03, 7.44], [-8.44, 11.25, 9.47], [-9.84, 7.03, 11.49], [-11.26, 5.68, 13.41], [-9.9, 7.13, 15.35], [-11.41, 5.81, 17.6], [-9.85, 9.84, 7.44], [-11.25, 8.44, 9.47], [-9.84, 9.84, 11.49], [-11.25, 8.46, 13.46], [-9.77, 9.91, 15.4], [-10.1, 8.65, 17.7], [-12.66, 7.03, 7.44], [-11.25, 11.25, 9.47], [-12.66, 7.03, 11.49], [-11.24, 11.23, 13.49], [-12.71, 7.02, 15.5], [-11.46, 11.26, 17.7], [-7.03, 7.03, 7.44], [-8.44, 5.62, 9.47], [-7.03, 7.03, 11.49], [-8.39, 5.65, 13.42], [-7.13, 7.11, 15.39], [-8.51, 5.97, 17.35], [-7.03, 9.84, 7.44], [-8.44, 8.44, 9.47], [-7.03, 9.84, 11.49], [-8.43, 8.46, 13.43], [-7.01, 10.01, 15.24], [-7.03, 8.83, 17.47], [-4.22, 4.22, 7.44], [-2.82, 8.44, 9.47], [-4.22, 4.22, 11.49], [-5.63, 2.88, 13.53], [-4.17, 4.34, 15.67], [-4.75, 4.26, 18.43], [-4.22, 7.03, 7.44], [-5.63, 5.62, 9.47], [-4.22, 7.03, 11.49], [-5.6, 5.65, 13.6], [-4.55, 7.17, 16.0], [-6.08, 6.59, 18.46], [-7.03, 4.22, 7.44], [-5.63, 8.44, 9.47], [-7.03, 4.22, 11.49], [-5.56, 8.44, 13.54], [-6.97, 4.28, 15.62], [-7.44, 3.78, 18.42], [-1.41, 4.22, 7.44], [-2.82, 2.81, 9.47], [-1.41, 4.22, 11.49], [-2.86, 2.82, 13.52], [-1.4, 4.32, 15.37], [-2.38, 3.2, 17.61], [-1.41, 7.03, 7.44], [-2.82, 5.62, 9.47], [-1.41, 7.03, 11.49], [-2.86, 5.71, 13.57], [-1.89, 7.25, 15.72], [-3.26, 7.02, 18.41], [-15.47, 9.84, 7.44], [2.81, 5.62, 9.47], [-15.47, 9.84, 11.49], [2.71, 5.55, 13.61], [-15.12, 9.5, 15.35], [-15.69, 8.2, 17.7], [1.4, 4.22, 7.44], [-0.0, 2.81, 9.47], [1.41, 4.22, 11.49], [0.04, 2.71, 13.75], [1.59, 4.61, 16.49], [0.12, 2.38, 16.7], [-1.41, 1.4, 7.44], [-0.0, 5.62, 9.47], [-1.41, 1.41, 11.49], [-0.03, 5.59, 13.45], [-2.01, 1.32, 15.63], [-0.89, 5.73, 17.6], [-14.28, 12.57, 30.96], [-8.58, 9.72, 30.54], [-7.38, 7.36, 30.69], [-5.52, 8.19, 30.41], [1.16, 3.09, 30.14], [-4.93, 6.14, 29.78], [-12.87, 11.86, 29.79], [-11.01, 9.18, 29.61], [-2.89, 6.87, 29.47], [-2.46, 4.9, 28.92], [-14.31, 10.83, 28.67], [-8.79, 8.06, 28.51], [0.29, 5.28, 28.59], [-11.15, 11.01, 28.66], [-6.08, 8.47, 28.33], [-5.58, 6.46, 27.84], [-14.34, 12.6, 27.48], [-3.56, 7.21, 27.35], [-12.71, 10.03, 27.4], [-9.72, 10.28, 27.22], [-4.32, 2.31, 26.92], [-1.05, 5.95, 26.38], [-12.9, 11.88, 26.17], [-7.46, 9.16, 26.16], [0.27, 3.53, 26.16], [-11.14, 9.24, 26.07], [-7.53, 3.93, 25.86], [-4.24, 7.56, 25.35], [-14.34, 10.85, 25.04], [-3.59, 5.46, 24.88], [-11.32, 11.09, 24.88], [-11.12, 5.7, 24.72], [-1.53, 6.18, 24.4], [-1.08, 4.21, 23.91], [-14.3, 7.31, 23.69], [-7.46, 7.39, 23.62], [1.56, 4.51, 23.84], [-9.73, 10.28, 23.58], [-4.74, 7.8, 23.34], [-4.26, 5.8, 22.83], [-12.94, 11.91, 22.53], [-2.19, 6.53, 22.39], [-11.36, 9.34, 22.35], [-8.3, 9.56, 22.25], [-2.97, 1.65, 21.91], [0.37, 5.27, 21.42], [-11.52, 11.17, 21.15], [-6.04, 8.44, 21.03], [-15.29, 11.35, 21.46], [-9.76, 8.53, 21.08], [-6.09, 3.19, 20.79], [-2.8, 6.82, 20.36], [-13.13, 10.25, 20.04], [-2.16, 4.76, 19.97], [-9.92, 10.36, 19.98], [-9.78, 5.0, 19.7], [-0.16, 5.53, 19.43], [0.44, 3.52, 19.06], [-14.08, 12.77, 19.89], [-8.47, 9.61, 18.57], [-15.69, 9.76, 30.96], [-9.98, 6.91, 30.54], [-8.78, 4.55, 30.69], [-6.93, 5.38, 30.41], [-0.25, 0.28, 30.14], [-6.34, 3.33, 29.78], [-14.27, 9.05, 29.79], [-12.41, 6.37, 29.61], [-4.3, 4.06, 29.47], [-3.86, 2.08, 28.92], [-15.72, 8.01, 28.67], [-10.19, 5.25, 28.51], [-1.11, 2.47, 28.59], [-12.56, 8.19, 28.66], [-7.49, 5.66, 28.33], [-6.99, 3.65, 27.84], [-15.75, 9.79, 27.48], [-4.97, 4.4, 27.35], [-14.12, 7.21, 27.4], [-11.12, 7.47, 27.22], [-2.92, 5.13, 26.92], [-2.45, 3.13, 26.38], [-14.31, 9.07, 26.17], [-8.87, 6.34, 26.16], [-1.14, 0.72, 26.16], [-12.55, 6.43, 26.07], [-6.12, 6.74, 25.86], [-5.65, 4.75, 25.35], [-15.74, 8.03, 25.04], [-4.99, 2.65, 24.88], [-12.73, 8.27, 24.88], [-9.72, 8.52, 24.72], [-2.94, 3.36, 24.4], [-2.43, 1.37, 23.89], [-12.92, 10.13, 23.68], [-8.87, 4.57, 23.62], [0.27, 1.92, 23.84], [-11.14, 7.47, 23.58], [-6.15, 4.98, 23.34], [-5.67, 2.98, 22.83], [-14.35, 9.09, 22.52], [-3.6, 3.71, 22.39], [-12.75, 6.52, 22.37], [-9.7, 6.74, 22.25], [-1.54, 4.45, 21.92], [-1.03, 2.43, 21.41], [-12.91, 8.38, 21.16], [-7.45, 5.62, 21.03], [0.0, 0.15, 22.11], [-11.17, 5.71, 21.07], [-4.68, 6.0, 20.8], [-4.21, 4.02, 20.36], [-14.31, 7.31, 20.0], [-3.57, 1.95, 19.96], [-11.32, 7.55, 19.98], [-8.38, 7.81, 19.69], [-1.58, 2.75, 19.41], [-1.2, 0.81, 18.68], [-15.76, 9.51, 19.99], [-9.87, 6.79, 18.56]], "relaxed_positions_A": [[-12.66, 9.84, 7.44], [-14.07, 8.44, 9.47], [-12.66, 9.84, 11.49], [-14.0, 8.35, 13.39], [-12.52, 9.73, 15.5], [-12.89, 8.34, 17.86], [-12.66, 12.65, 7.44], [-14.07, 11.25, 9.47], [-12.66, 12.66, 11.49], [-14.09, 11.21, 13.44], [-12.78, 12.43, 15.41], [-14.1, 10.8, 17.5], [-9.85, 7.03, 7.44], [-8.44, 11.25, 9.47], [-9.84, 7.03, 11.49], [-11.27, 5.67, 13.42], [-9.9, 7.15, 15.37], [-11.35, 5.79, 17.6], [-9.85, 9.84, 7.44], [-11.25, 8.44, 9.47], [-9.84, 9.84, 11.49], [-11.25, 8.45, 13.44], [-9.8, 9.9, 15.42], [-10.1, 8.67, 17.77], [-12.66, 7.03, 7.44], [-11.25, 11.25, 9.47], [-12.66, 7.03, 11.49], [-11.25, 11.22, 13.47], [-12.72, 7.01, 15.49], [-11.39, 11.32, 17.68], [-7.03, 7.03, 7.44], [-8.44, 5.62, 9.47], [-7.03, 7.03, 11.49], [-8.4, 5.66, 13.44], [-7.13, 7.14, 15.41], [-8.49, 6.01, 17.41], [-7.03, 9.84, 7.44], [-8.44, 8.44, 9.47], [-7.03, 9.84, 11.49], [-8.43, 8.48, 13.43], [-7.02, 10.02, 15.28], [-7.03, 8.85, 17.53], [-4.22, 4.22, 7.44], [-2.82, 8.44, 9.47], [-4.22, 4.22, 11.49], [-5.66, 2.87, 13.54], [-4.15, 4.3, 15.66], [-4.69, 4.29, 18.47], [-4.22, 7.03, 7.44], [-5.63, 5.62, 9.47], [-4.22, 7.03, 11.49], [-5.61, 5.64, 13.59], [-4.52, 7.19, 15.99], [-6.06, 6.62, 18.54], [-7.03, 4.22, 7.44], [-5.63, 8.44, 9.47], [-7.03, 4.22, 11.49], [-5.58, 8.45, 13.53], [-6.97, 4.3, 15.64], [-7.41, 3.79, 18.42], [-1.41, 4.22, 7.44], [-2.82, 2.81, 9.47], [-1.41, 4.22, 11.49], [-2.87, 2.83, 13.52], [-1.37, 4.32, 15.44], [-2.35, 3.15, 17.66], [-1.41, 7.03, 7.44], [-2.82, 5.62, 9.47], [-1.41, 7.03, 11.49], [-2.86, 5.69, 13.55], [-1.83, 7.17, 15.66], [-3.22, 7.01, 18.44], [-15.47, 9.84, 7.44], [2.81, 5.62, 9.47], [-15.47, 9.84, 11.49], [2.7, 5.55, 13.58], [-15.19, 9.54, 15.3], [-15.63, 8.2, 17.6], [1.4, 4.22, 7.44], [-0.0, 2.81, 9.47], [1.41, 4.22, 11.49], [0.01, 2.73, 13.72], [1.6, 4.61, 16.55], [0.13, 2.37, 16.78], [-1.41, 1.4, 7.44], [-0.0, 5.62, 9.47], [-1.41, 1.41, 11.49], [-0.06, 5.6, 13.46], [-1.93, 1.34, 15.61], [-0.77, 5.79, 17.65], [-14.27, 12.59, 31.04], [-8.56, 9.74, 30.62], [-7.36, 7.38, 30.77], [-5.5, 8.21, 30.49], [1.17, 3.11, 30.22], [-4.92, 6.16, 29.86], [-12.85, 11.88, 29.87], [-10.99, 9.2, 29.69], [-2.88, 6.9, 29.55], [-2.44, 4.92, 29.0], [-14.3, 10.85, 28.75], [-8.77, 8.09, 28.59], [0.31, 5.3, 28.67], [-11.14, 11.03, 28.74], [-6.07, 8.49, 28.41], [-5.57, 6.49, 27.92], [-14.32, 12.62, 27.56], [-3.54, 7.23, 27.43], [-12.7, 10.05, 27.48], [-9.7, 10.31, 27.3], [-4.31, 2.33, 27.0], [-1.03, 5.97, 26.46], [-12.89, 11.91, 26.25], [-7.44, 9.18, 26.24], [0.28, 3.56, 26.24], [-11.13, 9.26, 26.15], [-7.51, 3.95, 25.94], [-4.23, 7.58, 25.43], [-14.32, 10.87, 25.12], [-3.57, 5.48, 24.96], [-11.31, 11.11, 24.96], [-11.11, 5.72, 24.8], [-1.52, 6.2, 24.48], [-1.04, 4.21, 23.98], [-14.29, 7.33, 23.76], [-7.44, 7.4, 23.71], [1.66, 4.62, 23.82], [-9.71, 10.3, 23.65], [-4.72, 7.81, 23.41], [-4.23, 5.81, 22.9], [-12.9, 11.92, 22.58], [-2.17, 6.54, 22.46], [-11.33, 9.35, 22.45], [-8.28, 9.57, 22.31], [-2.94, 1.67, 21.98], [0.39, 5.28, 21.5], [-11.47, 11.19, 21.23], [-6.02, 8.41, 21.05], [-15.23, 11.38, 21.44], [-9.75, 8.55, 21.14], [-6.08, 3.22, 20.86], [-2.78, 6.85, 20.4], [-12.96, 10.19, 20.06], [-2.14, 4.78, 20.03], [-9.88, 10.38, 20.05], [-9.73, 5.01, 19.77], [-0.14, 5.56, 19.52], [0.39, 3.57, 19.1], [-14.03, 12.55, 19.59], [-8.48, 9.64, 18.62], [-15.68, 9.78, 31.04], [-9.97, 6.93, 30.62], [-8.77, 4.57, 30.77], [-6.91, 5.4, 30.49], [-0.24, 0.3, 30.22], [-6.33, 3.35, 29.86], [-14.26, 9.07, 29.87], [-12.4, 6.39, 29.69], [-4.28, 4.08, 29.55], [-3.85, 2.1, 29.0], [-15.7, 8.04, 28.75], [-10.18, 5.27, 28.59], [-1.1, 2.49, 28.67], [-12.54, 8.21, 28.74], [-7.48, 5.68, 28.41], [-6.98, 3.67, 27.92], [-15.73, 9.81, 27.56], [-4.95, 4.42, 27.43], [-14.1, 7.24, 27.48], [-11.11, 7.49, 27.3], [-2.9, 5.15, 27.0], [-2.44, 3.16, 26.46], [-14.3, 9.09, 26.25], [-8.85, 6.37, 26.24], [-1.12, 0.74, 26.24], [-12.54, 6.45, 26.15], [-6.11, 6.76, 25.94], [-5.63, 4.77, 25.43], [-15.73, 8.06, 25.12], [-4.98, 2.67, 24.96], [-12.71, 8.3, 24.96], [-9.7, 8.54, 24.8], [-2.92, 3.39, 24.48], [-2.45, 1.4, 23.98], [-12.9, 10.15, 23.75], [-8.84, 4.6, 23.71], [0.27, 1.81, 23.8], [-11.12, 7.49, 23.65], [-6.12, 5.0, 23.41], [-5.65, 3.0, 22.9], [-14.32, 9.11, 22.58], [-3.58, 3.73, 22.46], [-12.73, 6.54, 22.45], [-9.69, 6.77, 22.31], [-1.53, 4.47, 21.99], [-1.0, 2.45, 21.48], [-12.88, 8.38, 21.24], [-7.41, 5.64, 21.07], [0.2, 0.07, 21.49], [-11.14, 5.72, 21.14], [-4.66, 6.02, 20.88], [-4.19, 4.03, 20.41], [-14.35, 7.37, 20.08], [-3.55, 1.97, 20.02], [-11.29, 7.54, 20.06], [-8.36, 7.82, 19.77], [-1.56, 2.76, 19.5], [-1.08, 0.78, 18.89], [-15.5, 9.7, 19.72], [-9.87, 6.81, 18.61]], "largest_force_eV_per_A": 0.029}, "notes_on_the_results": {"warnings": ["The joined cell has rearranged, moving an atom of Al in Al by 2.0 Å, and another search could end elsewhere."]}, "run_times": ["structure search with the learned potential PET-MAD and D3 (210 atoms): 557 s on 16 vCPUs (AMD EPYC).", "r²SCAN+rVV10 relaxation of a slab in our DFT code, 3 runs (90 to 210 atoms): 33 to 1,437 s each on 16 vCPUs (AMD EPYC, Intel Xeon).", "r²SCAN+rVV10 single point of a slab in our DFT code, 3 runs (90 to 210 atoms): 20 to 506 s each on 16 vCPUs (AMD EPYC)."]}